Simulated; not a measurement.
{"formula": "Sr4Sb2O", "space_group": "P2_1/m", "property": "effective masses", "method": {"name": "r²SCAN+rVV10 without spin–orbit coupling or phonons, as the bare bands' conductivity masses, averaged over each edge's carriers at 300 K", "program": "The DFT code and BoltzTraP2 26.3.1", "known_error": "In our tests against HSE06 with spin–orbit coupling, r²SCAN's mean masses were 8% off for the electrons of 12 semiconductors and 13% off for the holes of nine, which were mostly too light."}, "notes": ["A carrier's mass is the harmonic mean over directions.", "The distance to the next band is the least at one k-point, among the states within 0.1 eV of the edge.", "Spin–orbit coupling on its heavy atoms can change the masses markedly.", "The remaining notes are on the crystal's structure and ground state.", "Without spin–orbit coupling, a narrow gap in r²SCAN+rVV10 of a compound of Sb, Te, Hg or Tl can be too wide as well as too narrow."], "caution": "The crystal's structure or ground state is in some doubt; see the notes after the results.", "values": {"electron_mass_mₑ": 0.26, "electron_masses_by_direction_mₑ": {"at 4° from the normal to the bc plane": 0.18, "along b": 0.22, "at 4° from c": 0.68}, "electron_density_of_states_mass_mₑ": 0.27, "effective_density_of_conduction_states_at_300_K_per_cm3": 3.5e+18, "conduction_bottom_at": "Γ", "distance_to_the_next_conduction_band_eV": 0.1, "hole_mass_mₑ": 0.51, "hole_masses_by_direction_mₑ": {"at 19° from c": 0.21, "at 19° from the normal to the bc plane": 1.6, "along b": 2.0}, "hole_density_of_states_mass_mₑ": 0.79, "effective_density_of_valence_states_at_300_K_per_cm3": 1.8e+19, "valence_top_at": "Γ", "distance_to_the_next_valence_band_eV": 0.13}, "structure": {"cell": {"a": 6.962, "b": 7.236, "c": 9.708, "beta": 110.56}, "sites": [["Sr", "2e", 0.0701, 0.25, 0.3486], ["Sr", "2e", 0.1232, 0.25, 0.9486], ["Sr", "4f", 0.5049, 0.0077, 0.2658], ["Sb", "2e", 0.6951, 0.25, 0.0362], ["Sb", "2e", 0.7979, 0.25, 0.5806], ["O", "2e", 0.28, 0.25, 0.2082]], "relaxed_in": "r²SCAN+rVV10", "starting_structure": "a calculated one from the Alexandria database"}, "ground_state": {"method": "r²SCAN+rVV10", "program": "dft", "energy_above_hull_meV_per_atom": 105, "magnetic_order": "none"}, "notes_on_the_results": {"notes": ["The remaining notes are on the crystal's structure and ground state.", "The crystal lies 105 meV per atom above another structure of this formula, one from the Materials Project in space group I4/mmm."]}, "run_times": {"this_property": ["r²SCAN+rVV10 single point with band energies, 6 runs (14 atoms, 60 k-points): from 14 s (bands at 261 k-points) to 42 s (bands at 320 k-points) on 16 vCPUs, summing to 2.8 min.", "BoltzTraP2, band interpolation and Boltzmann transport (14 atoms, 5 bands, 729 irreducible k-points): 22 s on 4 vCPUs (AMD EPYC).", "Together these used 47 vCPU-minutes."]}}